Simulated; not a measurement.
{"formula": "CdZn3Se4", "space_group": "Amm2", "property": "point defect", "of": {"defect": "F on Se's site", "site": ["Se", "2b", 0.5, 0, 0.8606]}, "method": {"name": "HSE06 supercell at one k-point, with the atoms held where r²SCAN+rVV10 left them after a search in PBEsol, and corrected for its size", "program": "VASP 6.6.1, with our DFT code for the band gap and the permittivities, and pydefect 0.10.1 for the correction"}, "notes": ["Charges from +1 to −1 were calculated, in a supercell of 48 atoms whose images lie 10.8 Å apart. There, at one mean-value k-point, away from Γ, VASP relaxed 15 defect structures with PBEsol, and then, with r²SCAN+rVV10, the best at each charge that the defect held. A relaxation stops, often at its first step in the second functional, once it is predicted to gain under 4 meV more in the first or 8 meV in the second, and that gain is counted. One that runs out of steps may have up to 50 meV left. The size correction (after Kumagai and Oba) uses a static permittivity of 9.6 to 9.7 by axis. Of three sites it is on the one that is lowest at a charge of +1, by 0.19 and 0.64 eV in PBEsol. Its other charges were started only there, and on another site its levels may differ.", "Only the nearest neighbours are listed, so longer bonds may be left out.", "The remaining notes are on the crystal's structure and ground state.", "The gap in r²SCAN+rVV10 is typically 20 to 30% too narrow, by our tests."], "caution": "The crystal's structure or ground state is in some doubt; see the notes after the results.", "structure": {"cell": {"a": 4.057, "b": 8.147, "c": 11.548}, "sites": [["Cd", "2a", 0, 0, 0], ["Zn", "2a", 0, 0, 0.4969], ["Zn", "4e", 0.5, 0.2486, 0.2477], ["Se", "2b", 0.5, 0, 0.3722], ["Se", "2b", 0.5, 0, 0.8606], ["Se", "4d", 0, 0.2381, 0.6284]], "relaxed_in": "r²SCAN+rVV10", "starting_structure": "a calculated one from the Materials Project"}, "values": {"host_band_gap_eV": 2.03, "stable_charges": [1, -1], "transition_levels": [{"charges": "+1/-1", "above_valence_band_eV": 1.77, "below_conduction_band_eV": 0.26}]}, "ground_state": {"method": "r²SCAN+rVV10", "program": "our DFT code", "energy_above_hull_meV_per_atom": 19, "magnetic_order": "none"}, "notes_on_the_results": {"notes": ["VASP then ran HSE06 on three of the defect's structures and on the perfect cell, with the atoms held. Those are the states that were stable in r²SCAN or might become so, and the hybrid hasn't tested any other charge. The valence-band top is the perfect cell's highest level, moved by r²SCAN's step from its k-point to the true top, and the gap of 2.0 eV is HSE06's by our DFT code.", "As the Fermi level rises through the gap, the defect's charge goes from +1 to −1. (+1/−1) lies 1.77 eV above the valence-band top and 0.26 eV below the conduction-band bottom. It takes more than one electron at once (negative U), and there the charge 0 lies 0.20 eV higher.", "Counting from the valence-band top, the study from r²SCAN+rVV10's energies, in the same gap, has (+1/−1) at 1.59 eV.", "At a charge of +1, it has 1 Zn at 2.07 Å and 2 Cd at 2.35 Å, where Se had 2 Zn at 2.43 Å and 2 Cd at 2.59 Å (of which 1 Zn is now 3.52 Å away), and lies 0.6 Å off the site. At a charge of −1, it has 2 Zn at 2.01 Å, where Se had 2 Zn at 2.43 Å and 2 Cd at 2.59 Å (of which 2 Cd are now 2.86 to 2.90 Å away), and lies 1.1 Å off the site, and 2 Cd atoms have moved 0.7 Å towards the defect's site.", "The remaining notes are on the crystal's structure and ground state.", "Another structure of this formula, one from the Materials Project in space group P-43m, lies 6 meV per atom below the crystal."], "on_the_method": {"known_error": "Twenty donors' levels were 0.13 eV from measured ones on average, but the eight deeper than 0.1 eV were 0.3 off and the worst 1.2."}}, "run_times": {"this_property": ["Our DFT code, r²SCAN single point, 2 runs (8 atoms): 9 s (54 k-points) and 20 s (224 k-points) on 4 vCPUs (AMD EPYC).", "Our DFT code, r²SCAN single point with band energies, 2 runs (8 atoms, 54 k-points): 8 s (bands at 4 k-points) and 14 s (bands at 76 k-points) on 4 vCPUs (AMD EPYC).", "Our DFT code, HSE06 single point (8 atoms, 54 k-points): 24 s on 16 vCPUs (AMD EPYC).", "Our DFT code, r²SCAN single point with band energies (8 atoms, 96 k-points, bands at 4 k-points): 11 s on 4 vCPUs (Intel Xeon).", "Our DFT code, r²SCAN DFPT Γ-point phonons, permittivity and Born charges with their ground state (8 atoms, 80 k-points, 539-point k-mesh for the density and further k-points of its own for the field's response): 2.6 min on 16 vCPUs (Intel Xeon).", "pydefect, finite-size charge corrections, 15 runs: 2 to 3 s each on 4 vCPUs (Intel Xeon), summing to 36 s.", "Its runs, timed or not, include those on the perfect crystal, and the semilocal search for the defect's structures."]}}